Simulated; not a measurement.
{"formula": "Na3Cd2IrO6", "space_group": "C2/m", "property": "magnetic ground state among collinear orders", "method": {"name": "r²SCAN", "program": "dft", "known_error": "On oxides and halides that come out as metals without a U in our tests, it told rightly whether a magnet has a net moment or is an antiferromagnet in 25 of 44, and gave moments to 32 of 38 that have no magnetic order. Its competing phases and elements may have used one too. Put on one zero, their energies agreed within 0.13 meV per atom in nine of ten, but about one magnetic run in fifty ended in another state."}, "notes": ["The moments are spins alone, and a site's is that within a sphere whose radius is about 0.4 of its atom's shortest bond. That holds only a third to three quarters of a 4d or 5d ion's spin.", "A label such as O1 counts that element's sites, in the structure's order.", "The values with spin–orbit coupling rest on a further run, with no atom moved and the spins started along c. All the others leave it out.", "Without a U, r²SCAN can turn an insulating oxide or halide with moments into a metal.", "The magnetic orders were compared without spin–orbit coupling, which is strong on Ir, and can change which is lowest.", "r²SCAN can give a metal moments that are too large, or that the real one lacks, and can choose the wrong order."], "caution": "Some of these results are doubtful; see the notes after them.", "values": {"magnetic_order": "antiferromagnetic", "kind_of_order_is_decided_in_this_method": true, "net_moment_μB_per_formula_unit": 0.0, "site_moments_μB": {"Ir": [0.86, -0.86], "O1": [0.15, -0.15], "O2": [0.09, -0.09]}, "with_spin_orbit": {"sizes_of_spin_moments_μB": {"Ir": 0.75, "O": 0.1}}, "without_it_on_the_same_k_points": {"sizes_of_spin_moments_μB": {"Ir": 0.86, "O": 0.11}}, "list_of_orders": [{"order": "the ground state's order (spins opposed in all of the Ir–Ir pairs at 5.65 Å, none at 5.68 Å and all at 6.46 Å)", "energy_meV_per_magnetic_atom": -5.6}, {"order": "parallel spins", "energy_meV_per_magnetic_atom": 0}, {"order": "spins opposed in all of the Ir–Ir pairs at 5.65 Å, 1/3 at 5.68 Å and half at 6.46 Å", "energy_meV_per_magnetic_atom": 6.8}, {"order": "spins opposed in all of the Ir–Ir pairs at 5.65 Å, 2/3 at 5.68 Å and none at 6.46 Å", "energy_meV_per_magnetic_atom": 21}]}, "structure": {"cell": {"a": 5.685, "b": 9.835, "c": 5.648, "beta": 110.46}, "sites": [["Na", "2a", 0, 0, 0], ["Na", "4g", 0, 0.3322, 0], ["Cd", "4h", 0, 0.1685, 0.5], ["Ir", "2d", 0, 0.5, 0.5], ["O", "4i", 0.2833, 0, 0.7046], ["O", "8j", 0.2168, 0.3535, 0.7172]], "relaxed_in": "r²SCAN", "starting_structure": "a measured one from the Crystallography Open Database"}, "ground_state": {"method": "r²SCAN", "program": "dft", "energy_above_hull_meV_per_atom": 17}, "notes_on_the_results": {"notes": ["By their coarse meshes of k-points, the list's energies can be several meV off.", "Spins are opposed in all of the Ir–Ir pairs at 5.65 Å and in none at 5.68 Å. The spins form alternating (001) layers, 5.3 Å apart.", "This is the lowest state found from eight collinear starts. The list's distances and energies, per Ir, are from rougher runs with fewer k-points, on the structure relaxed from parallel spins. With the full k-points, and relaxed only where that promised a gain, this state lies 5.9 meV per Ir below parallel spins. Relaxing this order promised next to no gain, so its structure is the one to which the parallel start relaxed. The list leaves out further states, from +28 up.", "Spin–orbit coupling takes the ground state's density of states at the Fermi level from 0.08 to 0.14 per eV per atom.", "By the formula's charges, its Ir has four 5d electrons, and in an octahedron spin–orbit coupling usually leaves such an ion with no moment (J = 0). So the real crystal may well have no moments on Ir, and no order of them. In our tests K₂OsBr₆ and Ba₂YIrO₆ kept their moments even with the coupling, though both are really non-magnetic (Warzanowski et al., doi:10.1103/PhysRevB.108.125120, 2023; and Hammerath et al., arXiv:1707.06027, 2017)."]}}